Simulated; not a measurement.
{"formula": "Ga4AsP3", "space_group": "P-43m", "property": "point defect", "of": {"defect": "P on Ga's site"}, "method": {"name": "r²SCAN supercell at one k-point, searched from several starting structures in PBEsol, corrected for its size, and set against HSE06's band edges", "program": "VASP 6.6.1, with our DFT code for the band edges and the permittivity, and pydefect 0.10.1 for the correction", "known_error": "This sort of defect wasn't checked systematically, but donors' levels deeper than 0.1 eV were 0.4 eV from measured ones on average, and anion vacancies' 0.6 eV; formation energies were 0.5 eV off for Schottky and Frenkel pairs, nearly all in halides, and a like calculation of neutral oxygen vacancies was 0.8 eV off."}, "notes": ["Only the nearest neighbours are listed, so longer bonds may be left out.", "The remaining notes are on the crystal's structure and ground state.", "The gap in r²SCAN is typically 20 to 30% too narrow, by our tests."], "structure": {"cell": {"a": 5.505}, "sites": [["Ga", "4e", 0.2542, 0.2542, 0.2542], ["As", "1a", 0, 0, 0], ["P", "3c", 0, 0.5, 0.5]], "relaxed_in": "r²SCAN", "starting_structure": "an ordered model of a disordered alloy, made by putting other elements into a structure from the Materials Project or the Crystallography Open Database and relaxing it with the learned potential PET-OMat"}, "values": {"host_band_gap_eV": 1.94, "stable_charges": [2, 1, 0, -1], "transition_levels": [{"charges": "+2/+1", "above_valence_band_eV": 0.87, "below_conduction_band_eV": 1.07}, {"charges": "+1/0", "above_valence_band_eV": 1.19, "below_conduction_band_eV": 0.75}, {"charges": "0/-1", "above_valence_band_eV": 1.67, "below_conduction_band_eV": 0.27}], "formation_energy_with_fermi_level_at_valence_band_top_eV": {"+2": 0.35, "+1": 1.22, "0": 2.42, "-1": 4.08, "-2": 6.11}, "formation_energy_with_fermi_level_in_mid_gap_eV": 2.19, "growth_for_these_energies": {"favours_the_defect": "most", "chemical_potentials_from_elements_at_0_K_eV": {"P": -0.14, "Ga": -0.91}, "in_equilibrium_with": ["the phases into which the crystal would decompose, in its place", "elemental As", "solid GaP from the Materials Project"]}, "opposite_growth": {"chemical_potentials_from_elements_at_0_K_eV": {"P": -1.05, "Ga": 0.0}, "in_equilibrium_with": ["the phases into which the crystal would decompose, in its place", "elemental Ga", "solid GaAs from the Materials Project"], "adds_to_formation_energy_eV": 1.82}, "unpaired_electrons": {"+2": 0, "+1": 1, "0": 0, "-1": 1}, "capture_of_a_carrier": {"charge_before": 2, "captures": "electron", "zero_phonon_line_eV": 1.07, "relaxation_energy_eV": 0.27, "mean_phonon_energy_meV": 32, "huang_rhys_factor": 8.6, "classical_barrier_to_nonradiative_capture_eV": 0.58, "emission_peak_if_radiative_eV": 0.79, "emission_width_at_300_K_eV": 0.3}}, "ground_state": {"method": "r²SCAN", "program": "our DFT code", "energy_above_hull_meV_per_atom": 6, "magnetic_order": "none"}, "notes_on_the_results": {"notes": ["Charges from +2 to −2 were calculated, in a supercell of 48 atoms whose images lie 9.5 Å apart. There, at one mean-value k-point, away from Γ, VASP relaxed 18 defect structures with PBEsol, and then, with r²SCAN, the best at each charge that the defect held. A relaxation stops, often at its first step in the second functional, once it is predicted to gain under 4 meV more in the first or 8 meV in the second, and that gain is counted. One that runs out of steps may have up to 50 meV left. The size correction (after Kumagai and Oba) uses a static permittivity of 11.8.", "Aligned by the mean electrostatic potential, HSE06's valence-band top lies 0.23 eV below r²SCAN's, and its conduction-band bottom 0.14 eV above r²SCAN's, whose gap is 1.58 eV with the supercell's settings. Unless it is said below, a deep level stays put while those edges move, so its depth changes by that edge's shift.", "At a charge of +2, it has 3 P at 2.26 Å and 1 As at 2.36 Å, where Ga had 3 P at 2.37 Å and 1 As at 2.42 Å. At a charge of +1, with one unpaired electron and 74% of the atoms' spin on four P, it has 3 P at 2.31 to 2.42 Å and 1 As at 2.39 Å, where Ga had 3 P at 2.37 Å and 1 As at 2.42 Å. At a charge of 0, it has 2 P at 2.23 Å and 1 As at 2.33 Å, where Ga had 3 P at 2.37 Å and 1 As at 2.42 Å, and lies 1.2 Å off the site. At a charge of −1, with one unpaired electron and 55% of the atoms' spin on two P, it has 3 P at 2.28 to 2.40 Å, where Ga had 3 P at 2.37 Å and 1 As at 2.42 Å, and lies 0.9 Å off the site.", "These energies put the crystal 6 meV per atom above its competing phases of other formulas, which is within the functional's error, so it is taken as level with them, which narrows the chemical potentials' range or fixes them.", "At a charge of +2 the defect can capture an electron from the conduction-band bottom, which frees 1.07 eV. The atoms then move, by 2.1 amu^½ Å in mass-weighted distance, and give 0.27 eV to phonons, so the emission peaks at 0.79 eV. Of that relaxation, 0.03 eV is the correction for the cell's size, mostly for the ions' polarisation beyond it. The motion and its forces are only those within the cell. By the forces that set off that motion, the phonons' mean energy is 32 meV, and so the Huang–Rhys factor is 8.6. That makes the band 0.22 eV wide at half its height in the cold, and 0.30 eV at 300 K. The two states' parabolas cross 0.58 eV up, which is the classical barrier to capture without light. Any error in HSE06's gap passes into these energies. Stiff modes rule the phonons' mean energy, so the Huang–Rhys factor is a lower bound. In our tests in GaN, this method's emission peaks were 0.15 to 0.9 eV too low."]}, "run_times": {"this_property": ["Our DFT code, r²SCAN single point (8 atoms, 54 k-points): 8 s on 4 vCPUs (AMD EPYC).", "Our DFT code, HSE06 single point with band energies (8 atoms, 54 k-points, bands at 1 k-point): 14 s on 16 vCPUs (AMD EPYC).", "Our DFT code, r²SCAN single point with band energies (8 atoms, 108 k-points, bands at 4 k-points): 9 s on 4 vCPUs (AMD EPYC).", "Our DFT code, r²SCAN DFPT Γ-point phonons, permittivity and Born charges with their ground state (8 atoms, 5×5×5 k-mesh, 7×7×7 k-mesh for the density and further k-points of its own for the field's response): 32 s on 16 vCPUs (AMD EPYC).", "pydefect, finite-size charge corrections, 19 runs: 2 to 3 s each on 4 vCPUs, summing to 41 s.", "Its runs, timed or not, include those on the perfect crystal, and any on an element, but not those behind its hull of competing phases."]}}